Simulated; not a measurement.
{"series": "NH₃ splitting across the bonds of hydrogenated amorphous silicon, with 10% H", "what_changes": "the bond", "about": "These values are gathered from the members' own records, and the series may have further members that aren't given here. A pair of members is compared in the methods that have both. The methods disagree on it if two put it in opposite orders, each by more than any stated margin, and it's otherwise too close to tell if one is within that margin. Signs are counted likewise. A percentage is null where the mean size is within the margin. Agreement between methods doesn't show that they're right.", "quantities": [{"quantity": "the lowest top over the free gas, in eV", "methods_and_checks": ["Plane-wave PAW DFT in VASP 6.6.1, at Γ, in periodic amorphous cells with no surface, which a learned potential quenched or annealed and DFT relaxed. The learned potential PET-MAD searched the bonds, and r²SCAN+rVV10 repeated a few. The other methods are single points at its structures. A molecule H–Y splits across a bond M–X, to give M–Y and X–H. It reacts, with no second one to help it, and energies have no zero-point term. A top is a path's highest saddle, and its barrier counts from the lowest minimum found before it, inside the film. A lowest value is among the few bonds that DFT repeated, and a typical one is a mean over about three near the potential's median. Energies over the free gas include the strain of making room in a cell of fixed volume, which a surface would spare, and which can outweigh the bonds' own energies in a dense film or for a large molecule. At a metal, Y usually ends among several cations, of which M is only one and needn't be the nearest, so a film's different bonds can give much the same products. In a silicate X may have no second Si, so that the reaction there cuts no bridge between two Si. These reactions missed our thin check against measurements: the lowest energies of reaction were about 1.1 eV (530%) too low, the measured ones lay between our lowest and typical ones, and one of three orders was wrong. In small molecules all four functionals put such tops about 0.2 eV (15%) under CCSD(T)'s, so their agreement doesn't bound the error. A typical value is also unsure by about 0.2 eV (11 to 27%), from the choice of bonds. In films with a metal, a harder search moved values by up to 0.4 eV (about half their size), and a large molecule's typical ones by far more."]}, {"quantity": "the barrier at the bond with the lowest top, in eV"}, {"quantity": "the lowest energy of reaction, in eV"}, {"quantity": "a typical top over the free gas, in eV", "methods_and_checks": ["Plane-wave PAW DFT in VASP 6.6.1, at Γ, in periodic amorphous cells with no surface, which a learned potential quenched or annealed and DFT relaxed. The learned potential PET-MAD searched the bonds, and r²SCAN+rVV10 repeated a few. The other methods are single points at its structures. A molecule H–Y splits across a bond M–X, to give M–Y and X–H. It reacts, with no second one to help it, and energies have no zero-point term. A top is a path's highest saddle, and its barrier counts from the lowest minimum found before it, inside the film. A lowest value is among the few bonds that DFT repeated, and a typical one is a mean over about three near the potential's median. Energies over the free gas include the strain of making room in a cell of fixed volume, which a surface would spare, and which can outweigh the bonds' own energies in a dense film or for a large molecule. At a metal, Y usually ends among several cations, of which M is only one and needn't be the nearest, so a film's different bonds can give much the same products. In a silicate X may have no second Si, so that the reaction there cuts no bridge between two Si. These reactions missed our thin check against measurements: the lowest energies of reaction were about 1.1 eV (530%) too low, the measured ones lay between our lowest and typical ones, and one of three orders was wrong. In small molecules all four functionals put such tops about 0.2 eV (15%) under CCSD(T)'s, so their agreement doesn't bound the error. A typical value is also unsure by about 0.2 eV (11 to 27%), from the choice of bonds. In films with a metal, a harder search moved values by up to 0.4 eV (about half their size), and a large molecule's typical ones by far more."], "agreement": {"margin": 0.1, "all methods": {"on_each_pair's_order": {"agree": 1, "disagree": 0}}, "r²SCAN against r²SCAN+rVV10": {"on_each_pair's_order": {"agree": 1, "disagree": 0}, "mean_difference": 0.26, "mean_absolute_difference_as_percent_of_the_mean_size": 10.7}, "rev-vdW-DF2 against r²SCAN+rVV10": {"on_each_pair's_order": {"agree": 1, "disagree": 0}, "mean_difference": -0.145, "mean_absolute_difference_as_percent_of_the_mean_size": 6.0}, "PBE0-D3(BJ) against r²SCAN+rVV10": {"on_each_pair's_order": {"agree": 1, "disagree": 0}, "mean_difference": -0.13, "mean_absolute_difference_as_percent_of_the_mean_size": 5.3}}}, {"quantity": "a typical barrier, in eV"}, {"quantity": "a typical energy of reaction, in eV", "methods_and_checks": ["Plane-wave PAW DFT in VASP 6.6.1, at Γ, in periodic amorphous cells with no surface, which a learned potential quenched or annealed and DFT relaxed. The learned potential PET-MAD searched the bonds, and r²SCAN+rVV10 repeated a few. The other methods are single points at its structures. A molecule H–Y splits across a bond M–X, to give M–Y and X–H. It reacts, with no second one to help it, and energies have no zero-point term. A top is a path's highest saddle, and its barrier counts from the lowest minimum found before it, inside the film. A lowest value is among the few bonds that DFT repeated, and a typical one is a mean over about three near the potential's median. Energies over the free gas include the strain of making room in a cell of fixed volume, which a surface would spare, and which can outweigh the bonds' own energies in a dense film or for a large molecule. At a metal, Y usually ends among several cations, of which M is only one and needn't be the nearest, so a film's different bonds can give much the same products. In a silicate X may have no second Si, so that the reaction there cuts no bridge between two Si. These reactions missed our thin check against measurements: the lowest energies of reaction were about 1.1 eV (530%) too low, the measured ones lay between our lowest and typical ones, and one of three orders was wrong. In small molecules all four functionals put such tops about 0.2 eV (15%) under CCSD(T)'s, so their agreement doesn't bound the error. A typical value is also unsure by about 0.2 eV (11 to 27%), from the choice of bonds. In films with a metal, a harder search moved values by up to 0.4 eV (about half their size), and a large molecule's typical ones by far more."], "agreement": {"margin": 0.1, "all methods": {"on_each_pair's_order": {"agree": 1, "disagree": 0}}, "r²SCAN against r²SCAN+rVV10": {"on_each_pair's_order": {"agree": 1, "disagree": 0}, "mean_difference": 0.2, "mean_absolute_difference_as_percent_of_the_mean_size": 25.3}, "rev-vdW-DF2 against r²SCAN+rVV10": {"on_each_pair's_order": {"agree": 1, "disagree": 0}, "mean_difference": -0.03, "mean_absolute_difference_as_percent_of_the_mean_size": 3.8}, "PBE0-D3(BJ) against r²SCAN+rVV10": {"on_each_pair's_order": {"agree": 1, "disagree": 0}, "mean_difference": -0.045, "mean_absolute_difference_as_percent_of_the_mean_size": 9.5}}}]}